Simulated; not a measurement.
{"formula": "Sc5Si4", "space_group": "Pnma", "property": "electric field gradients and quadrupole couplings", "method": {"name": "r²SCAN", "program": "dft", "known_error": "In our tests on 74 crystals, none a known magnet or with a U, 83 quadrupole couplings lay typically 10% from the measured ones, but small ones can be far off, and in four salts with nearly degenerate d orbitals Fe's Mössbauer splittings were mostly 1.6 to 3 times too large."}, "notes": ["The gradients are for atoms at rest. Vzz is the tensor's principal value of largest size. A coupling is the size of eQVzz/h, for the isotope's tabulated quadrupole moment Q (Stone, IAEA, INDC(NDS)-0833, 2021). A site's number counts its element's sites in the structure's order.", "The gradients are those of the magnetic state, whose order, uneven filling of the orbitals or slight distortion can give a site a gradient or an asymmetry that the structure's symmetry forbids. Where it makes a site's atoms differ, the largest is given. An NQR line leaves out the hyperfine field of that order, which would split it."], "caution": "Some of these results are doubtful; see the notes after them.", "structure": {"cell": {"a": 6.923, "b": 13.661, "c": 7.217}, "sites": [["Sc", "4c", 0.1546, 0.25, -0.0064], ["Sc", "8d", -0.0177, 0.0972, 0.6818], ["Sc", "8d", 0.1746, 0.625, 0.8235], ["Si", "4c", 0.0259, 0.25, 0.3957], ["Si", "4c", 0.2778, 0.25, 0.6338], ["Si", "8d", 0.1568, 0.0395, 0.0305]], "relaxed_in": "r²SCAN", "starting_structure": "a calculated one from the Materials Project"}, "values": {"sites": {"Sc1": {"Vzz_1e21_V_per_m2": -2.14, "asymmetry": 0.56, "Vzz_axis": "towards a neighbouring Si", "isotope": "45Sc", "quadrupole_coupling_size_MHz": 11.4, "highest_NQR_line_MHz": 2.36}, "Sc2": {"Vzz_1e21_V_per_m2": 1.89, "asymmetry": 0.44, "Vzz_axis": "towards a neighbouring Si", "isotope": "45Sc", "quadrupole_coupling_size_MHz": 10.1, "highest_NQR_line_MHz": 2.12}, "Sc3": {"Vzz_1e21_V_per_m2": 1.45, "asymmetry": 0.96, "Vzz_axis": "at 62° to its shortest bond (to Si)", "isotope": "45Sc", "quadrupole_coupling_size_MHz": 7.69, "highest_NQR_line_MHz": 1.48}, "Si1": {"Vzz_1e21_V_per_m2": 2.24, "asymmetry": 0.48}, "Si2": {"Vzz_1e21_V_per_m2": 2.96, "asymmetry": 0.63}, "Si3": {"Vzz_1e21_V_per_m2": -3.07, "asymmetry": 0.99}}}, "ground_state": {"method": "r²SCAN", "program": "dft", "energy_above_hull_meV_per_atom": 21, "magnetic_order": "ferromagnetic", "kind_of_order_is_decided_in_this_method": false}, "notes_on_the_results": {"notes": ["At Si1, Si2 and Si3, a coarser mesh of k-points may change the gradient by up to a quarter, or by 0.04 × 10²¹ V/m² where it is small.", "Where the asymmetry is near 1, Vzz's sign and axis say little.", "The remaining notes are on the crystal's structure and ground state.", "The magnetic order is undecided, since the lowest states are too close to rank with confidence. DFT often gives a metal weak moments that the real one lacks, so this one's may not be real."]}, "run_times": {"this_property": ["r²SCAN single point with electric field gradients, 2 runs (36 atoms, spin-polarised): 79 s (72 k-points) and 83 s (144 k-points) on 16 vCPUs (AMD EPYC)."]}}